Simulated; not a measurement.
{"formula": "Rb4Mg3Br10", "space_group": "I4/mmm", "property": "Bader charges", "method": {"name": "r²SCAN+rVV10, with Bader's analysis of the density", "program": "our DFT code", "known_error": "In our tests on over 100 crystals, our DFT code's and VASP's mean charges of an element differed by 0.01 e in the median, and by about 0.3 e at most, in perchlorates, where our DFT code's match a calculation with all the electrons."}, "notes": ["A Bader charge is not an oxidation state: in a salt it's usually smaller, and in an alloy it also counts how the atoms share the space.", "Our own script averages the atoms' charges, and gives any maximum of the density on a bond between two like atoms of a non-metal or metalloid to those atoms.", "The remaining notes are on the crystal's structure and ground state.", "The gap of a halide in r²SCAN+rVV10 is typically 25 to 35% too narrow, by our tests."], "values": {"mean_charges_e": {"Rb": 0.87, "Mg": 1.72, "Br": -0.86}, "mean_basin_volumes_Å3": {"Rb": 29.0, "Mg": 5.8, "Br": 38.9}}, "structure": {"cell": {"a": 5.285, "c": 37.904}, "sites": [["Rb", "4e", 0, 0, 0.2998], ["Rb", "4e", 0, 0, 0.4318], ["Mg", "2a", 0, 0, 0], ["Mg", "4e", 0, 0, 0.1416], ["Br", "4c", 0, 0.5, 0], ["Br", "4e", 0, 0, 0.0699], ["Br", "4e", 0, 0, 0.2106], ["Br", "8g", 0, 0.5, 0.138]], "relaxed_in": "r²SCAN+rVV10", "starting_structure": "a calculated one from the Alexandria database"}, "ground_state": {"method": "r²SCAN+rVV10", "program": "our DFT code", "energy_above_hull_meV_per_atom": 14, "magnetic_order": "none"}, "run_times": {"this_property": ["Our DFT code, r²SCAN+rVV10 single point with Bader charges (17 atoms, 81 k-points): 39 s on 4 vCPUs (Intel Xeon)."]}}